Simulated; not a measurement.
{"formula": "LiSrCoF6", "space_group": "P2_1/c", "property": "effective masses", "method": {"name": "r²SCAN+U without spin–orbit coupling or phonons, as the bare bands' conductivity masses, averaged over each edge's carriers at 300 K", "program": "The DFT code and BoltzTraP2 26.3.1"}, "notes": ["A carrier's mass is the harmonic mean over directions.", "The distance to the next band is the least at one k-point, among the states within 0.1 eV of the edge.", "The moments are held in their order, which a real crystal may have lost at 300 K. Another order, even of nearly the same energy, can halve or double a heavy mass.", "Values are capped at 50 mₑ. A heavier mass is only rough, and the interpolation's noise can make it far too light.", "These masses can depend strongly on the U, and with the same U two codes differed by a quarter in one of our tests. Real carriers in such a crystal may hop as small polarons, which are left out.", "The remaining notes are on the crystal's structure and ground state.", "In our tests on five chlorides and bromides, the gap in r²SCAN with a U was up to 1.5 eV too narrow. We have tested no fluoride, whose gap may be several eV too narrow.", "r²SCAN+U can choose the wrong magnetic order, or give one to a crystal that really has none."], "caution": "Some of these results are doubtful; see the notes after them.", "values": {"electron_mass_mₑ": "over 50", "electron_masses_by_direction_mₑ": {"along c": "over 50", "along b": "over 50", "normal to the bc plane": "over 50"}, "electron_density_of_states_mass_mₑ": 38, "effective_density_of_conduction_states_at_300_K_per_cm3": 5.9e+21, "distance_to_the_next_conduction_band_of_its_spin_eV": 0.0, "hole_mass_mₑ": "over 50", "hole_masses_by_direction_mₑ": {"along b": 41, "at 18° from c": "over 50", "at 18° from the normal to the bc plane": "over 50"}, "hole_density_of_states_mass_mₑ": 22, "effective_density_of_valence_states_at_300_K_per_cm3": 2.7e+21, "distance_to_the_next_valence_band_of_its_spin_eV": 0.0}, "structure": {"cell": {"a": 5.317, "b": 8.605, "c": 10.236, "beta": 93.13}, "sites": [["Li", "4e", 0.2085, 0.0793, 0.2525], ["Sr", "4e", 0.2514, 0.7, 0.501], ["Co", "4e", 0.2934, 0.0825, 0.7415], ["F", "4e", 0.0228, 0.0443, 0.863], ["F", "4e", 0.1127, 0.2334, 0.6364], ["F", "4e", 0.1376, 0.5833, 0.1529], ["F", "4e", 0.3842, 0.2439, 0.3476], ["F", "4e", 0.4081, 0.5965, 0.8547], ["F", "4e", 0.5137, 0.5358, 0.3646]], "relaxed_in": "r²SCAN+U (U = 2.3 eV on Co)", "starting_structure": "a measured one from the Crystallography Open Database"}, "ground_state": {"method": "r²SCAN+U", "program": "dft", "energy_above_hull_meV_per_atom": 0, "magnetic_order": "antiferromagnetic", "kind_of_order_is_decided_in_this_method": false}, "notes_on_the_results": {"notes": ["Electrons: 340 mₑ along c, 1400 along b and over 31000 normal to the bc plane, with a harmonic mean of 810. Their density-of-states mass, with all bands and valleys, is 38.3 mₑ. Two bands of one spin meet at the edge.", "Holes: 40.9 mₑ along b, 77 at 18° from c and 140 at 18° from the normal to the bc plane, with a harmonic mean of 67. Their density-of-states mass, with all bands and valleys, is 22.5 mₑ. Two bands of one spin meet at the edge.", "The magnetic cell is twice as large as the crystal's primitive cell. That folds the bands, so the next band can be the same one, brought from another wavevector.", "A check of the slopes at some points suggests that the interpolation makes the holes about 11% too heavy.", "The remaining notes are on the crystal's structure and ground state.", "The magnetic order is undecided, since the lowest states are too close to rank with confidence."], "on_the_method": {"known_error": "We have no test on magnets or on bands as narrow as its electrons' and holes', whose masses depend strongly on the functional and the U, and whose real carriers often hop as small polarons."}}, "run_times": {"this_property": ["r²SCAN+U single point with band energies, 9 runs (72 atoms, 48 k-points, spin-polarised): from 62 s (bands at 1 k-point) to 5.2 min (bands at 108 k-points) on 16 vCPUs (AMD EPYC), summing to 31 min.", "BoltzTraP2, band interpolation and Boltzmann transport (72 atoms, 40 bands, 52 irreducible k-points): 7 s on 4 vCPUs (AMD EPYC).", "Together these used 8.2 vCPU-hours."]}}